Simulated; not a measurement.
{"formula": "C40H24N2Ni2O10", "space_group": "P-1", "property": "effective masses", "method": {"name": "r²SCAN+rVV10 without spin–orbit coupling or phonons, as the bare bands' conductivity masses, averaged over each edge's carriers at 300 K", "program": "The DFT code and BoltzTraP2 26.3.1"}, "notes": ["A carrier's mass is the harmonic mean over directions.", "The distance to the next band is the least at one k-point, among the states within 0.1 eV of the edge.", "The moments are held in their order, which a real crystal may have lost at 300 K. Another order, even of nearly the same energy, can halve or double a heavy mass.", "Values are capped at 50 mₑ. A heavier mass is only rough, and the interpolation's noise can make it far too light.", "Coordinates of k are in the reciprocal axes of the conventional cell.", "The remaining notes are on the crystal's structure and ground state.", "Without a U, the gap in r²SCAN+rVV10 of a compound with moments on an open d shell can be several times too narrow.", "r²SCAN+rVV10 can choose the wrong magnetic order, or give one to a crystal that really has none."], "caution": "Some of these results are doubtful; see the notes after them.", "values": {"electron_mass_mₑ": 28, "electron_masses_by_direction_mₑ": {"along [10−1]": 9.6, "at 16° from the normal to the ac plane": "over 50", "at 10° from [111]": "over 50"}, "electron_mass_within_layers_mₑ": 19, "electron_density_of_states_mass_mₑ": 13, "effective_density_of_conduction_states_at_300_K_per_cm3": 1.2e+21, "conduction_bottom_at": "zone-boundary point k = (0.5, 0, 0)", "distance_to_the_next_conduction_band_of_its_spin_eV": 0.02, "hole_mass_mₑ": "over 50", "hole_masses_by_direction_mₑ": {"at 6° from b": "over 50", "at 8° from the normal to the bc plane": "over 50", "normal to the ab plane": "over 50"}, "hole_mass_within_layers_mₑ": "over 50", "hole_density_of_states_mass_mₑ": 18, "effective_density_of_valence_states_at_300_K_per_cm3": 2e+21, "valence_top_at": "zone-boundary point k = (0, 0, 0.5)", "distance_to_the_next_valence_band_of_its_spin_eV": 0.38}, "structure": {"cell": {"a": 9.385, "b": 9.114, "c": 11.758, "alpha": 74.42, "beta": 79.31, "gamma": 65.23}, "sites": [["N", "2i", 0.241, 0.0232, 0.2619], ["H", "2i", -0.0059, 0.4413, 0.8868], ["H", "2i", 0.0851, 0.7017, 0.23], ["H", "2i", 0.0631, 0.1877, 0.1558], ["H", "2i", 0.2544, 0.3673, 0.4875], ["H", "2i", 0.2327, 0.1816, 0.9709], ["H", "2i", 0.2592, 0.3113, 0.2849], ["H", "2i", 0.2773, 0.5298, 0.1086], ["H", "2i", 0.3433, 0.4961, 0.6051], ["H", "2i", 0.3779, 0.1619, 0.8227], ["H", "2i", 0.4334, 0.8595, 0.3531], ["H", "2i", 0.4855, 0.1518, 0.4075], ["H", "2i", 0.485, 0.4062, 0.9364], ["Ni", "2i", 0.0937, 0.0244, 0.4088], ["C", "2i", 0.0061, 0.3455, 0.7349], ["C", "2i", 0.0365, 0.2317, 0.5571], ["C", "2i", 0.0506, 0.4234, 0.7996], ["C", "2i", 0.0795, 0.3251, 0.6223], ["C", "2i", 0.173, 0.4777, 0.7537], ["C", "2i", 0.1878, 0.1116, 0.1562], ["C", "2i", 0.1991, 0.3826, 0.5752], ["C", "2i", 0.2234, 0.5494, 0.8306], ["C", "2i", 0.237, 0.8174, 0.6224], ["C", "2i", 0.2472, 0.4561, 0.6412], ["C", "2i", 0.2854, 0.1064, 0.0523], ["C", "2i", 0.3649, 0.5922, 0.7923], ["C", "2i", 0.3643, 0.3383, 0.2624], ["C", "2i", 0.3739, 0.7167, 0.6946], ["C", "2i", 0.3732, 0.4622, 0.1654], ["C", "2i", 0.395, 0.9282, 0.2661], ["C", "2i", 0.4461, 0.006, 0.0546], ["C", "2i", 0.4924, 0.5028, 0.8611], ["C", "2i", 0.4903, 0.2497, 0.3322], ["C", "2i", 0.4996, 0.9172, 0.166], ["O", "2i", 0.0624, 0.8293, 0.389], ["O", "2i", 0.1022, 0.8314, 0.6732], ["O", "2i", 0.1054, 0.2138, 0.4557], ["O", "2i", 0.16, 0.56, 0.9306], ["O", "2i", 0.265, 0.8816, 0.516]], "relaxed_in": "r²SCAN+rVV10", "starting_structure": "a measured one from the Crystallography Open Database"}, "ground_state": {"method": "r²SCAN+rVV10", "program": "dft", "energy_above_hull_meV_per_atom": 213, "magnetic_order": "antiferromagnetic"}, "notes_on_the_results": {"notes": ["Electrons, whose edge lies at the zone-boundary point k = (0.5, 0, 0): 9.56 mₑ along [10−1], 320 at 16° from the normal to the ac plane and 870 at 10° from [111], with a harmonic mean of 27.5. Within the layers the mass runs from 9.56 mₑ along [10−1] to 450 at 4° from b, with a harmonic mean of 18.7, or 16.0 with the heavier counted as 50. Their density-of-states mass, with all bands and valleys, is 12.9 mₑ. At the edge's own wavevector, the next band of its spin lies 0.09 eV higher. Among the states within 0.1 eV of the edge, that vertical distance falls to about 0.02 eV.", "The valence band comes within 0.02 eV of its top at the zone-boundary point k = (0.5, 0, 0) too.", "Holes, whose edge lies at the zone-boundary point k = (0, 0, 0.5): 440 mₑ at 6° from b, 1300 at 8° from the normal to the bc plane and 29000 normal to the ab plane, with a harmonic mean of 990. Within the layers the mass runs from 450 mₑ at 2° from b to 4000 at 6° from [10−1], with a harmonic mean of 800. Their band comes within 0.02 eV of that edge at the zone-boundary point k = (0.5, 0, 0), where the gap counts as direct. Their density-of-states mass, with all bands and valleys, is 18.3 mₑ. At the edge's own wavevector, the next band of its spin lies 0.39 eV lower. Among the states within 0.1 eV of the edge, that vertical distance falls to about 0.38 eV.", "The gap of these bands, 2.08 eV, is well under HSE06's, 3.63, but HSE06 can overstate the gaps of such compounds, so either may be the nearer.", "The remaining notes are on the crystal's structure and ground state.", "Its volume ends 5% smaller than in the measured structure from which it began. The calculation leaves out thermal and zero-point expansion."], "on_the_method": {"known_error": "We have no test on magnets or on bands as narrow as its electrons' and holes', whose masses depend strongly on the functional, and whose real carriers often hop as small polarons."}}, "run_times": {"this_property": ["r²SCAN+rVV10 single point with band energies, 5 runs (78 atoms, 48 k-points, spin-polarised): from 75 s (bands at 1 k-point) to 5.9 min (bands at 320 k-points) on 16 vCPUs (AMD EPYC), summing to 20 min.", "BoltzTraP2, band interpolation and Boltzmann transport (78 atoms, 12 bands, 184 irreducible k-points): 3 s on 4 vCPUs (AMD EPYC).", "Together these used 5.3 vCPU-hours."]}}